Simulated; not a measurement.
{"step": "SiH2I2* → SiHI2* + H*", "face": "Cu(111)", "about": "Part of a network of reactions for the thermal atomic layer deposition of Cu on itself. The slab was cut from the crystal at rev-vdW-DF2's lattice (a = 3.608 Å), and is 6.2 Å thick, with its lowest 50% of atoms held. In rev-vdW-DF2's tests of this slab with Cl, CO and an adatom, a finer k-mesh than the energies' moved an energy of adsorption by up to 0.02 eV (1.4%), a wider cell (where the site was the same) by 0.03 eV (2.2%), and more held layers by 0.04 eV (3.0%), where the percentages are of those energies' mean size.", "method": "Plane-wave PAW DFT in our DFT code. rev-vdW-DF2 made the structures and vibrations, from starts that learned potentials proposed, and r²SCAN+rVV10, optB88-vdW and RPBE are single points on those structures. optB88-vdW is close kin to rev-vdW-DF2, so their agreement shows little, and RPBE has no dispersion, so it binds large fragments too weakly. A star marks what is adsorbed. Each fragment is alone in its cell on a clean face, where a film that grows is crowded and rough. Energies are electronic, with no zero-point energy unless they say so. The slab is Cu64, with its lowest 32 atoms held, in a cell of 0.90 nm² by 22.5 Å, with a dipole correction. Its k-mesh is 2×2 shifted for structures and 4×4 shifted for energies, which are extrapolated from a Gaussian smearing of 0.2 eV. Each energy had a search for lower electronic states. rev-vdW-DF2's also tested for a magnet, and the other methods have spin only where it found one. Wavenumbers are with the slab held still, so by the reduced mass the stretch of a bond to one of its atoms is too low, by up to about half where that atom is much the lighter. Reactants and products are each at their lowest found, and apart, from runs that aren't among those timed here. For a metal complex that any cycle doses, a whole silane, H2, O2, O3 and N2O, that is only among the forms in which it lands from the gas. Free molecules and solids were relaxed in rev-vdW-DF2 too, in cells and meshes of their own, and each method has one cutoff for them and the slab. Atoms count as bonded within 1.22 times the sum of their covalent radii plus 0.1 Å, and hollows of different stacking aren't told apart.", "search": "The learned potential PET-MAD began 36 scans and 80 guesses with the bonds half made, and refined the lowest. Another learned potential climbed from 32 copies of the lowest tops. A second search began from a low pose of SiH2I2* that DFT had relaxed, and DFT also tried pulling that apart. DFT tried 2 of the lowest paths, and a lower one may exist. Moves between sites and conformers are taken to be faster than the step. One calculator jumped between all these structures, which is the likely cause of any warning on its trajectory's energy.", "known_errors": ["Against 15 barriers of small molecules on Ru, Rh, Ir and NiAl, derived from measurements (three are those of functionals that match molecular beams, one of them RPBE), the mean absolute error was 0.41 eV (46% of the mean size) in rev-vdW-DF2, 0.50 (55%) in r²SCAN+rVV10, 0.35 (39%) in optB88-vdW and 0.16 (18%) in RPBE. On average rev-vdW-DF2 put the 7 from the gas 0.56 eV (77%) too low, the 5 splittings on the surface 0.29 eV (31%) too low and the 3 recombinations 0.28 eV (22%) too high. In rev-vdW-DF2, 29 differences between them of over 0.2 eV (0.87 on average) were 58% off, and 86% had the right sign. So rev-vdW-DF2 missed our pass mark (0.2 eV and 25%, with differences under 50% off and 85% right in sign). RPBE met it. Trends between faces are barely tested. No measured case had a halogen, a precursor or a large ligand, or was on Mo or a silicide.", "A random 162 steps were searched again on PET-MAD alone, about three times as hard and from another seed. In rev-vdW-DF2 its top was over 0.1 eV lower (about 14% of a typical barrier) in 24, and that much higher in 11. Only 10 of the lower ones were converged saddles that lead to the products, and those were at most 0.5 eV lower.", "As a test of the program alone, VASP made r²SCAN+rVV10 single points on the same structures for 1099 steps of smaller fragments without spin. Its barriers differed from our DFT code's by a mean 0.004 eV (0.6% of their mean size), and by at most 0.03."], "outcome": "On the lowest proposed path DFT couldn't converge this step's saddle, so the barrier is only an estimate, which may be too high or too low. The top is no stationary point: DFT relaxed it with its reacting coordinates held where PET-MAD's path was highest, and with springs on any other bond within the adsorbate that was about to part. ", "in_rev-vdW-DF2": {"apart": {"SiH2I2*": "I to 3 Cu (×2); Si to 2 Cu", "H*": "H to 3 Cu"}, "at_the_top": {"bonds_to_the_slab_Å": {"I1–Cu(s)": [2.7, 2.71], "Si2–Cu(s)": [2.3, 2.34, 2.4], "H3–Cu(s)": [1.58], "I5–Cu(s)": [2.68, 2.75, 2.94]}, "own_bonds_Å": {"I1–Si2": 3.0, "Si2–H4": 1.5, "Si2–I5": 3.0}, "bader_charge_e": -0.33, "bader_charges_e": {"I1": -0.28, "Si2": 1.03, "H3": -0.21, "H4": -0.61, "I5": -0.27}, "work_function_eV": {"clean": 5.02, "with_it": 4.61}, "d_band_centre_of_the_bonded_atoms_when_clean_eV": -2.44, "largest_move_of_a_slab_atom_Å": 0.11, "wavenumbers_cm-1": "709i 5i 33 34 60 71 97 129 172 271 323 401 644 1519 2107", "structure_Å": "I1 0.00 0.00 2.39; Si2 -1.58 2.49 1.82; H3 0.08 3.88 1.40; H4 -1.44 2.61 3.31; I5 -3.13 5.01 2.36; Cu(s) 0.84 1.01 0.01; Cu(s) -0.51 -1.20 0.03; Cu(s) -0.39 3.27 0.02; Cu(s) -1.83 1.01 0.03; Cu(s) -3.08 3.17 0.07; Cu(s) -1.76 5.48 0.02; Cu(s) -4.35 5.42 0.00"}}, "notes": ["SiHI2* has no energy, as it relaxed to SiHI* + I*."], "doubts": ["Some of these results are doubtful; see the notes after them."], "notes_on_the_results": {"doubts": ["On PET-MAD the molecule broke as it landed in 56 of 112 tries, so it probably also has a faster way to split than this one."]}, "run_times": ["a search for a fragment's poses with the learned potential PET-MAD (69 atoms): 729 s on 16 vCPUs (Intel Xeon).", "a search for a step's saddles with the learned potential PET-MAD, 2 runs (69 atoms): 1,622 to 2,623 s each on 16 vCPUs (AMD EPYC, Intel Xeon).", "rev-vdW-DF2 search for a saddle and its ends in our DFT code, with the learned potential PET-MAD choosing the steps, 3 runs (69 atoms): 661 to 3,811 s each on 16 vCPUs (AMD EPYC, Intel Xeon).", "rev-vdW-DF2 relaxation of a slab in our DFT code (64 atoms): 33 s on 16 vCPUs (AMD EPYC).", "rev-vdW-DF2 single point on a slab in our DFT code, with a search for lower electronic states, 3 runs (64 to 69 atoms): 61 to 394 s each on 16 vCPUs (AMD EPYC, Intel Xeon).", "r²SCAN+rVV10 single point on a slab in our DFT code, with a search for lower electronic states, 2 runs (64 to 69 atoms): 156 to 428 s each on 16 vCPUs (AMD EPYC, Intel Xeon).", "optB88-vdW single point on a slab in our DFT code, with a search for lower electronic states, 2 runs (64 to 69 atoms): 51 to 87 s each on 16 vCPUs (AMD EPYC, Intel Xeon).", "RPBE single point on a slab in our DFT code, with a search for lower electronic states, 2 runs (64 to 69 atoms): 42 to 125 s each on 16 vCPUs (AMD EPYC, Intel Xeon).", "searches for saddles and their ends with a learned potential, and not DFT (69 atoms): 19 s on one shared H100.", "rev-vdW-DF2 relaxation of a held top in our DFT code, with the learned potential PET-MAD choosing the steps (69 atoms): 94 s on 16 vCPUs (AMD EPYC).", "rev-vdW-DF2 force constants of an adsorbate by finite differences in our DFT code (69 atoms): 651 s on 16 vCPUs (Intel Xeon)."]}